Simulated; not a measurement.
{"formula": "ZnAl2GeN4", "space_group": "I-42m", "property": "shifts of the vibrations at Γ with pressure", "method": {"name": "harmonic modes at Γ, from force constants by perturbation theory in r²SCAN, in cells with 2% less and more volume, with the shape and atoms relaxed", "program": "The DFT code, with our own scripts for the modes and their slopes", "known_error": "In our tests on 14 insulators without moments, half of 62 measured slopes, all under 10 cm⁻¹ per GPa, were met within 0.4, and nine in ten within 1.1."}, "notes": ["A Grüneisen parameter is −d ln ν/d ln V, and a slope is that times the frequency over the bulk modulus, both at zero pressure and 0 K.", "Polar modes are taken at their transverse frequencies.", "In our tests, two codes' Grüneisen parameters differed by up to 0.15 for lines above 170 cm⁻¹, and mostly by up to 0.4 for those from 90 to 150, and none under 90 was compared.", "The remaining notes are on the crystal's structure and ground state.", "The gap in r²SCAN is typically 20 to 30% too narrow, by our tests."], "values": {"highest_mode_slope_cm-1_per_GPa": 4.5, "highest_mode_gruneisen_parameter": 1.2, "least_gruneisen_parameter_of_modes_from_50_cm-1": 0.32, "modes": [{"frequency_cm-1": 194, "symmetry": "B2", "allowed_in": "Raman and infrared", "gruneisen_parameter": 1.02, "slope_cm-1_per_GPa": 1.0, "kinetic_energy_and_motion": "Zn 66%, Ge 28%"}, {"frequency_cm-1": 220, "symmetry": "E", "allowed_in": "Raman and infrared", "gruneisen_parameter": 0.8, "slope_cm-1_per_GPa": 0.9, "kinetic_energy_and_motion": "Zn 67%, Al 19%"}, {"frequency_cm-1": 302, "symmetry": "E", "allowed_in": "Raman and infrared", "gruneisen_parameter": 0.32, "slope_cm-1_per_GPa": 0.5, "kinetic_energy_and_motion": "Ge 55%, Al 32%"}, {"frequency_cm-1": 364, "symmetry": "B1", "allowed_in": "Raman", "gruneisen_parameter": 0.44, "slope_cm-1_per_GPa": 0.8, "kinetic_energy_and_motion": "Al 90%"}, {"frequency_cm-1": 449, "symmetry": "B2", "allowed_in": "Raman and infrared", "gruneisen_parameter": 0.91, "slope_cm-1_per_GPa": 2.0, "kinetic_energy_and_motion": "Ge 37%, Al 32%, N 23%"}, {"frequency_cm-1": 450, "symmetry": "E", "allowed_in": "Raman and infrared", "gruneisen_parameter": 0.81, "slope_cm-1_per_GPa": 1.8, "kinetic_energy_and_motion": "Al 66%, N 31%"}, {"frequency_cm-1": 553, "symmetry": "E", "allowed_in": "Raman and infrared", "gruneisen_parameter": 1.5, "slope_cm-1_per_GPa": 4.1, "kinetic_energy_and_motion": "N 66%, Al 28%"}, {"frequency_cm-1": 585, "symmetry": "B2", "allowed_in": "Raman and infrared", "gruneisen_parameter": 1.34, "slope_cm-1_per_GPa": 3.9, "kinetic_energy_and_motion": "N 60%, Al 39%; stretches Al–N"}, {"frequency_cm-1": 606, "symmetry": "A1", "allowed_in": "Raman", "gruneisen_parameter": 1.25, "slope_cm-1_per_GPa": 3.8, "kinetic_energy_and_motion": "N 100%"}, {"frequency_cm-1": 665, "symmetry": "A2", "allowed_in": "neither Raman nor infrared", "gruneisen_parameter": 1.25, "slope_cm-1_per_GPa": 4.1, "kinetic_energy_and_motion": "N 100%; stretches Al–N"}, {"frequency_cm-1": 670, "symmetry": "E", "allowed_in": "Raman and infrared", "gruneisen_parameter": 1.54, "slope_cm-1_per_GPa": 5.2, "kinetic_energy_and_motion": "N 71%, Al 27%; stretches Al–N"}, {"frequency_cm-1": 709, "symmetry": "E", "allowed_in": "Raman and infrared", "gruneisen_parameter": 1.43, "slope_cm-1_per_GPa": 5.0, "kinetic_energy_and_motion": "N 90%; stretches Ge–N and Al–N"}, {"frequency_cm-1": 718, "symmetry": "B1", "allowed_in": "Raman", "gruneisen_parameter": 1.42, "slope_cm-1_per_GPa": 5.1, "kinetic_energy_and_motion": "N 90%; stretches Al–N"}, {"frequency_cm-1": 732, "symmetry": "B2", "allowed_in": "Raman and infrared", "gruneisen_parameter": 1.26, "slope_cm-1_per_GPa": 4.6, "kinetic_energy_and_motion": "N 90%; stretches Ge–N"}, {"frequency_cm-1": 747, "symmetry": "A1", "allowed_in": "Raman", "gruneisen_parameter": 1.2, "slope_cm-1_per_GPa": 4.5, "kinetic_energy_and_motion": "N 100%; stretches Ge–N"}], "bulk_modulus_GPa": 200, "percent_change_of_axes_for_1_percent_of_volume": {"a": 0.34, "c": 0.33}}, "structure": {"cell": {"a": 4.462, "c": 8.725}, "sites": [["Zn", "2a", 0, 0, 0], ["Al", "4d", 0, 0.5, 0.25], ["Ge", "2b", 0, 0, 0.5], ["N", "8i", 0.2334, 0.2334, 0.3693]], "relaxed_in": "r²SCAN", "starting_structure": "a calculated one from the Alexandria database"}, "ground_state": {"method": "r²SCAN", "program": "dft", "energy_above_hull_meV_per_atom": 9, "magnetic_order": "none"}, "notes_on_the_results": {"notes": ["A separate calculation of its harmonic spectrum, by frozen waves, found no imaginary mode at its own wavevectors."]}, "run_times": {"this_property": ["r²SCAN relaxation in a fixed cell, 5 runs (8 atoms, 432 k-points): from 6 s to 17 s (both of those: 1 step) on 4 vCPUs, summing to 54 s.", "r²SCAN DFPT Γ-point phonons with their ground state, 3 runs (8 atoms, 5×5×5 k-mesh): 13 to 14 s each on 4 vCPUs (AMD EPYC), summing to 41 s.", "Together these used 6.3 vCPU-minutes."]}}